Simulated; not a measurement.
{"formula": "MnCo5Al4", "space_group": "P4/mmm", "property": "phonon-limited electrical resistivity", "method": {"name": "Harmonic phonons and their coupling to each spin's electrons by linear response in PBEsol, without spin–orbit coupling, and then the Boltzmann equation with the spins held in the ground state's order, whose result our own script scales to the converged plasma energies", "program": "dft", "known_error": "It leaves out magnons and disorder of the spins, and in our tests it gave 0.24 to 0.79 times the measured resistivities of seven magnets that are ordered at 300 K, and Fe's current a polarisation of 21%, against 77% measured in a film (arXiv:2412.20531)."}, "notes": ["The mesh of phonons stands for a supercell 11 Å wide.", "The resistivity that is given without an axis is the inverse of the conductivity's mean over directions, any mean free path is a mean too, and each plasma energy a root mean square.", "Magnons and disorder of the spins are left out. They add to the resistivity and mix the two spins' currents, the more so the nearer the ordering temperature is, which isn't calculated here.", "A magnet's phonons are interpolated plainly, with no correction from the mesh for the Fermi surface, which can put λ a fifth or more off.", "These numbers are for spins that are held in order, which can itself make directions differ. If the real crystal orders only below 300 K, or not at all, then at 300 K its current isn't polarised, and any disordered moments may scatter more than the phonons do.", "It's in PBEsol since we don't run r²SCAN's linear response on magnets.", "The remaining notes are on the crystal's structure and ground state.", "r²SCAN puts the magnetic metals Cr, Fe and Co too low in energy beside many of their compounds, so one that has been made can seem unstable, most of all where that element is among its competing phases.", "r²SCAN can give a metal moments that are too large, or that the real one lacks, and can choose the wrong order."], "caution": "Some of these results are doubtful; see the notes after them.", "values": {"resistivity_300K_microohm_cm": 12, "resistivity_by_axis_300K_microohm_cm": {"a": 10, "c": 20}, "current_weighted_mean_free_path_300K_nm": 43, "currents_spin_polarisation_towards_the_majority_percent": -67, "largest_size_of_that_polarisation_along_any_direction_percent": 71, "carriers_by_spin": {"majority": {"plasma_energy_eV": 2.2, "states_at_fermi_level_per_eV_per_atom": 0.45, "electron_phonon_coupling_lambda": 0.37, "transport_electron_phonon_coupling": 0.34}, "minority": {"plasma_energy_eV": 1.8, "states_at_fermi_level_per_eV_per_atom": 0.083, "electron_phonon_coupling_lambda": 0.041, "transport_electron_phonon_coupling": 0.045}}}, "structure": {"cell": {"a": 2.844, "c": 14.126}, "sites": [["Mn", "1a", 0, 0, 0], ["Co", "1d", 0.5, 0.5, 0.5], ["Co", "2h", 0.5, 0.5, 0.1012], ["Co", "2h", 0.5, 0.5, 0.3014], ["Al", "2g", 0, 0, 0.1986], ["Al", "2g", 0, 0, 0.4001]], "relaxed_in": "r²SCAN", "starting_structure": "a calculated one from the Alexandria database"}, "ground_state": {"method": "r²SCAN", "program": "dft", "energy_above_hull_meV_per_atom": 16, "magnetic_order": "ferrimagnetic", "kind_of_order_is_decided_in_this_method": false}, "notes_on_the_results": {"notes": ["The values aren't for the structure given, but for the one to which it relaxes again in PBEsol, where its volume is 1.7% smaller. The moments within its atoms' spheres are 28% below the ground state's, and its net moment is 4.34 μB per formula unit, against the ground state's 4.79.", "The current is shared between the spins by Ziman's formula, as if only phonons scattered, and no collision flipped a spin. Its polarisation is then −67% in the mean over directions, and runs from −71% to −48% with the direction.", "Any mean free path isn't scaled to the converged plasma energies, and its convergence wasn't checked. With an eighth of the points on the mesh for the Fermi surface, the resistivity differs by up to 2%. For any spin that carries much of the current, the full mesh's density of states is within 3% of the converged one. The phonons' own mesh wasn't refined. At q = (0, 0, 0.5), q = (0.5, 0, 0.5) and q = (0.5, 0.5, 0.5) in the reciprocal axes of the cell that is given, where a distortion would double the primitive cell, the phonons are merely interpolated, so an instability there could be missed.", "The remaining notes are on the crystal's structure and ground state.", "The magnetic order is undecided, since the lowest states are too close to rank with confidence."]}, "run_times": {"this_property": ["PBEsol single point, 2 runs (10 atoms, spin-polarised): 4 s (72 k-points) and 19 s (784 k-points) on 4 vCPUs (AMD EPYC).", "PBEsol relaxation (10 atoms, 324 k-points, spin-polarised, 6 steps): 19 s on 16 vCPUs (Intel Xeon).", "PBEsol DFPT electron–phonon coupling with its ground state and Boltzmann resistivity (10 atoms, 432 k-points, 16-point q-mesh, 8,192-point fine k- and q-mesh, spin-polarised): 25 min on 60 vCPUs (AMD EPYC).", "Together these used 25 vCPU-hours."]}}